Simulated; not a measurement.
{"film": "amorphous sp²-bonded BN", "guest": "K", "charge": "+1", "method": "Plane-wave PAW DFT in our DFT code, at Γ, in fixed periodic cells with one added atom of the guest. Many starts were proposed by a learned potential, and r²SCAN found every structure here, with a cutoff of 330 eV, coarse grids and a held total spin. Energies are single points at those structures, with a free spin and the program's search for lower electronic states, in r²SCAN, r²SCAN+rVV10 and PBEsol at 570 eV, and in HSE06 and DD-PBE0 at 510 eV. (The cutoffs are smooth, and the program's warnings quote their upper ends, 10% higher.) Another method may prefer another site, spin or path than r²SCAN's. DD-PBE0 is PBE0 with 1/ε∞ of exact exchange, here 0.27. A full shell with a wide gap was tested for a magnetic state only in r²SCAN. There is no spin–orbit coupling, and no thermal or zero-point term. A cell's highest filled and lowest empty Kohn–Sham levels are given where they lie at the guest, shifted for its images, which can put them outside the gap.", "cells": "The film is modelled by 5 periodic cells, with no surface, which were chosen from 12 for a low energy and a wide gap. Each was built from chosen groups, with no dangling bond, by Wooten, Winer and Weaire's bond switching on our own rough springs, at a chosen 2.1 g/cm³, so its chemistry is assumed, and a deposited film has more defects. The learned potential PET-MAD-S 1.6 then relaxed each, with or without a brief anneal, and kept whichever of 20 or more local disturbances lowered it, and r²SCAN+rVV10 relaxed it to zero stress. This record uses 3 of them.", "check_against_measurements": "This film and charge haven't been checked. In the method's main check, which it missed, singly charged ions' barriers in SiO₂ and As₂Se₃ were about a quarter too low. Six looser comparisons were from 56% too low to 31% too high, and four disputed or doubtful measurements were missed by factors of 2 to 9.", "known_errors": "Cells' barriers scatter by a median 21% of their mean. A missed chain leaves a barrier too high, and a missed site too low. Searched twice as hard from another seed, 11 barriers under 2.8 eV moved by a mean of 7% (37% at worst). Higher ones are usually too high: 11 moved by a mean of 12% (39% at worst), mostly downwards. The RPA, at r²SCAN's structures, differed from 113 full shells' barriers by a mean of 4%, and VASP's r²SCAN from 14 barriers by 1%. In cells four times as large, 9 barriers at charge +1 moved by a mean of 1.4%, and 3 other saddles weren't found again. Real films have rarer and deeper traps, and other defects, than a few small cells do.", "film_alone": {"atoms_in_a_cell": {"B": 66, "N": 66}, "density_g_per_cm3": 2.14, "r²SCAN_permittivity_at_Γ_as_a_median_of_three_cells": {"static": 5.74, "optical": 3.69}, "gap_at_Γ_eV": {"r²SCAN": 2.53, "r²SCAN+rVV10": 2.5, "PBEsol": 1.99, "HSE06": 3.39, "DD-PBE0": 4.33}, "flaws_summed_over_these_cells": {"B with 4 bonds": 2}}, "definitions": "A cell's barrier is the highest top on the lowest chain of hops found that takes the guest from its lowest site to a site at least 10 Å away, and counts from the lowest site. The search, in r²SCAN, pulled the guest from the low sites in many directions, ran elastic bands between some of them, converged the saddles that mattered, and relaxed to both sides of each. The other methods were run only at the first site and r²SCAN's one or two highest tops, so they can miss their own highest. It's that atom's own barrier, with no field and no other defect. The charge is the whole cell's, and the barrier has no correction for its images. The film's strain energy is that of its atoms as they stand, with the guest taken away, over the untouched film. Its lasting change compares the last site with the first, each emptied and relaxed. Two of the film's atoms count as bonded up to 0.33 Å over their covalent radii's sum, unless both are Si, Ge, B or P and they share two or more N, O or C neighbours. A bond is listed as broken or made only if their distance also changes by over 0.5 Å, and a metal's contacts with metals, Si or Ge aren't listed.", "this_charge's_mean_energy_over_the_stablest_at_mid-gap_eV": {"r²SCAN": 0.0, "HSE06": 0.0}, "methods_spread_percent_of_r²SCAN's": 14, "methods_agree_on_the_cells'_order": true, "by_cell": {"cell 1": {"search": "9 paths that a learned potential proposed, 346 pulls (21 of them drawing together atoms of the film that had lost a bond) and 12 bands met 67 sites and 37 converged saddles, in 20,706 force calls, of which the last 3,911 gained little or nothing.", "r²SCAN": {"lowest_site": {"film's_bonds_changed": {"broken": {"B–N": 4}, "made": {"B–N": 7}}, "neighbours_Å": "N 2.76, N 2.90, N 3.07, N 3.08, N 3.12", "guest's_Bader_charge_e": 0.87, "cell's_moment_μB": 0, "film's_strain_energy_eV": -1.54, "atoms_within_3.6_Å_of_the_guest_xyz": "N 0.61 -1.77 -2.03; N 2.29 1.37 -1.11; N 0.11 2.76 -1.35; N -3.00 -0.01 0.72; N 2.70 -1.24 -0.96; B 2.57 0.04 -1.79; B 1.72 -2.33 -1.37; B -2.56 -1.03 1.66; B -3.20 -0.42 -0.65; B 2.97 1.52 0.14; B -2.89 1.41 1.00; B 1.50 2.38 -1.88; N -2.73 -1.68 -1.10; N 3.39 0.29 0.79; N -1.96 -0.61 2.90; B 3.37 -1.09 0.30; B -2.28 -2.73 -0.22; B -1.62 0.79 3.09; N -2.23 1.75 2.22"}, "highest_top": {"distance_from_the_lowest_site_Å": 6.7, "film's_bonds_changed_since_then": {"made": {"B–N": 1}}, "neighbours_Å": "N 2.56, B 2.57, N 2.58, N 2.64, B 2.64, B 2.65, N 2.71, N 2.73, N 2.77, N 3.14", "guest's_Bader_charge_e": 0.8, "cell's_moment_μB": 0, "film's_strain_energy_eV": -0.53, "atoms_within_3.6_Å_of_the_guest_xyz": "N -1.26 0.48 2.18; B 1.68 0.08 -1.94; N -2.54 0.43 0.06; N 0.30 2.32 1.22; B -2.26 -0.12 1.36; B 1.39 -2.11 -0.81; N 2.50 0.59 -0.84; N 1.23 -1.32 -2.04; N 0.25 -2.76 -0.15; B -0.30 1.57 2.32; N 0.98 1.07 -2.69; B 3.04 -0.38 0.10; B -2.82 0.02 -1.23; B 1.74 2.19 1.33; B -1.18 -2.84 -0.64; N -0.51 -1.89 2.45; N 2.62 -1.78 -0.04; B -0.06 3.18 0.12; B -0.85 -0.64 3.04; N -0.97 3.03 -0.99; B 2.71 2.07 -0.80; N 2.34 1.36 2.30; N -2.39 -2.63 0.14; B 0.17 -3.35 1.30"}, "hops": [{"top_eV": 2.54, "neighbours_at_the_top_Å": "N 2.56, B 2.57, N 2.58, N 2.64, B 2.64, B 2.65, N 2.71, N 2.73, N 2.77, N 3.14", "next_site_eV": 1.95, "neighbours_there_Å": "N 2.46, B 2.51, N 2.67, N 2.74, N 2.77, N 2.93", "guest_moves_Å": 7.5, "film's_largest_move_Å": 0.5, "lesser_sites_passed": 3}, {"top_eV": 2.13, "neighbours_at_the_top_Å": "N 2.49, N 2.59, B 2.64, N 2.68, N 2.77, B 3.07", "next_site_eV": 0.47, "neighbours_there_Å": "N 2.90, N 2.92, B 3.16, N 3.19, N 3.21, B 3.22", "guest_moves_Å": 6.5, "film's_largest_move_Å": 0.4}], "film's_bonds_changed_at_the_end": {"broken": {"B–N": 2}}, "lasting_change_in_the_film_eV": -0.04}}, "cell 2": {"search": "133 pulls and 5 bands met 12 sites and 7 converged saddles, in 5,267 force calls, of which the last 3,652 gained little or nothing.", "r²SCAN": {"lowest_site": {"film's_bonds_changed": {"broken": {"B–N": 2}, "made": {"B–N": 2}}, "neighbours_Å": "N 2.64, N 2.79, B 2.82, N 2.84, N 3.13, B 3.19, N 3.26, B 3.40", "guest's_Bader_charge_e": 0.85, "cell's_moment_μB": 0, "film's_strain_energy_eV": -2.36, "atoms_within_3.6_Å_of_the_guest_xyz": "N -0.78 -2.38 0.86; N 0.59 -0.88 -2.59; B -1.73 1.11 1.93; N -0.76 0.42 2.71; B -0.09 0.34 -2.98; N -1.49 0.44 -2.69; N 1.45 -2.78 0.02; B 1.73 1.89 1.90; B 2.05 -0.86 -2.32; N 0.96 2.89 1.17; N -1.50 2.46 1.55; B 0.37 -3.11 0.97; B -0.27 -2.07 -2.54; N -2.92 0.29 1.66; B 3.32 0.13 0.71; N 2.87 1.36 1.20; N 3.03 -1.18 1.29; B -2.33 -0.73 -2.54; B 0.45 0.45 3.47; B 1.52 -2.88 -1.37"}, "highest_top": {"distance_from_the_lowest_site_Å": 11.1, "film's_bonds_changed_since_then": {"made": {"B–N": 1}}, "neighbours_Å": "N 2.31, B 2.46, N 2.58, N 2.62, B 2.88, B 3.26, N 3.32", "guest's_Bader_charge_e": 0.81, "cell's_moment_μB": 0, "film's_strain_energy_eV": -1.59, "atoms_within_3.6_Å_of_the_guest_xyz": "N 0.76 -0.12 2.18; B -0.86 0.34 -2.29; N -0.30 -1.03 -2.34; N 0.05 1.49 -2.16; B -0.40 0.49 2.68; B -2.31 -1.72 -0.13; B 2.07 0.53 2.03; B 1.14 -1.26 -2.50; B 0.84 -1.54 2.49; N -0.76 1.87 2.38; N -3.07 -0.49 -0.22; N -1.80 -2.32 1.11; N 1.98 -0.10 -2.55; N 0.57 -2.74 1.66; B 0.53 2.79 -1.60; B 1.44 2.83 0.75; B 1.33 1.13 -2.80; N 1.71 2.76 -0.69; N 2.13 1.94 1.69; N -2.31 0.40 -2.47; B -1.22 -2.21 -2.32; N -2.24 -2.41 -1.40"}, "hops": [{"top_eV": 0.54, "neighbours_at_the_top_Å": "N 2.63, N 2.74, N 2.77, N 2.99, B 3.26, N 3.33, B 3.42", "next_site_eV": 0.36, "neighbours_there_Å": "N 2.63, N 2.74, B 2.82, N 3.00, B 3.09, N 3.31", "guest_moves_Å": 0.5, "film's_largest_move_Å": 0.9}, {"top_eV": 2.16, "neighbours_at_the_top_Å": "N 2.51, N 2.55, N 2.62, N 2.66, B 2.70, B 2.73, B 2.73, N 2.84, N 2.90", "next_site_eV": 1.34, "neighbours_there_Å": "N 2.59, N 2.67, N 2.69, B 2.71, B 2.73, B 2.75, B 2.77, N 2.84, N 2.97, N 3.03", "guest_moves_Å": 10.2, "film's_largest_move_Å": 0.2, "lesser_sites_passed": 2}, {"top_eV": 2.45, "neighbours_at_the_top_Å": "N 2.31, B 2.46, N 2.58, N 2.62, B 2.88, B 3.26, N 3.32", "next_site_eV": 0.38, "neighbours_there_Å": "N 2.61, N 2.71, B 2.71, N 2.76, N 2.85, B 2.89, B 2.94, N 3.00", "guest_moves_Å": 5.4, "film's_largest_move_Å": 0.2}], "film's_bonds_changed_at_the_end": {"made": {"B–N": 1}}, "lasting_change_in_the_film_eV": -0.17}}, "cell 3": {"search": "5 paths that a learned potential proposed, 744 pulls (53 of them drawing together atoms of the film that had lost a bond) and 15 bands met 145 sites and 42 converged saddles, in 46,873 force calls, of which the last 14,491 gained little or nothing.", "r²SCAN": {"lowest_site": {"film's_bonds_changed": {"broken": {"B–N": 13}, "made": {"B–N": 16}}, "neighbours_Å": "N 2.80, N 2.94, N 2.96, N 2.97, N 3.05, B 3.14, N 3.18", "guest's_Bader_charge_e": 0.88, "cell's_moment_μB": 0, "film's_strain_energy_eV": -4.63, "atoms_within_3.6_Å_of_the_guest_xyz": "N 1.28 2.49 -0.06; N 0.51 -1.87 -2.20; N 0.85 -2.82 0.29; N -2.40 -0.59 1.64; N -1.66 -2.56 -0.09; B 2.66 0.89 -1.42; N 2.66 -0.50 -1.66; B -2.57 -1.78 0.70; B 1.08 2.61 -1.53; B -0.50 -3.15 0.72; B 0.99 -2.94 -1.27; N 1.90 1.77 -2.27; B -3.26 0.48 1.08; B 1.73 -1.11 -2.81; B 2.62 2.42 0.38"}, "highest_top": {"distance_from_the_lowest_site_Å": 7.9, "film's_bonds_changed_since_then": {"broken": {"B–N": 1}, "made": {"B–N": 3}}, "neighbours_Å": "N 2.33, B 2.38, N 2.47, B 2.48, B 2.57, N 2.67, B 2.72", "guest's_Bader_charge_e": 0.77, "cell's_moment_μB": 0, "film's_strain_energy_eV": -2.45, "atoms_within_3.6_Å_of_the_guest_xyz": "N 0.03 2.32 -0.22; B -2.00 0.57 1.15; N 1.12 -1.84 -1.20; B 0.86 -2.31 0.23; B 2.06 -0.66 -1.38; N -2.09 -0.87 1.25; N 2.67 -0.09 -0.19; B -1.79 -2.02 0.34; N -1.15 1.31 2.12; B -0.14 2.43 1.38; N -0.48 -2.68 0.62; N -2.41 1.47 0.09; B -1.42 2.48 -0.41; B 1.06 2.45 -1.24; N 1.84 -2.03 1.28; B 2.78 -0.92 1.08; B 0.25 -2.25 -2.29; N 1.96 -0.10 -2.75; B 3.10 1.34 -0.09; B -0.76 0.63 3.35; N 1.13 2.57 2.12; N -2.62 -2.25 -0.81; B 1.11 1.02 -3.22; N 2.51 2.40 -0.94"}, "hops": [{"top_eV": 2.79, "neighbours_at_the_top_Å": "N 2.37, B 2.46, N 2.48, N 2.49", "next_site_eV": 1.11, "neighbours_there_Å": "N 2.47, B 2.58, N 2.58, B 2.87, N 2.90", "guest_moves_Å": 8.4, "film's_largest_move_Å": 0.3}, {"top_eV": 1.82, "top_is": "the highest point of a pull or a band, as no saddle converged", "neighbours_at_the_top_Å": "N 2.49, B 2.57, N 2.59, B 2.87, N 2.90, N 3.13", "next_site_eV": 1.46, "neighbours_there_Å": "N 2.50, B 2.58, N 2.60, B 2.88, N 2.92, N 3.11", "guest_moves_Å": 0.0, "film's_largest_move_Å": 0.9, "lesser_sites_passed": 1}, {"top_eV": 3.12, "neighbours_at_the_top_Å": "N 2.38, B 2.48, N 2.50, N 2.51", "next_site_eV": 0.44, "neighbours_there_Å": "N 2.75, N 2.85, N 3.13, N 3.14", "guest_moves_Å": 7.8, "film's_largest_move_Å": 0.2}, {"top_eV": 0.93, "neighbours_at_the_top_Å": "N 3.06, N 3.20, B 3.23, B 3.26, N 3.28, B 3.29, B 3.30", "next_site_eV": 0.41, "neighbours_there_Å": "N 2.80, N 2.98, N 2.98, N 3.04, N 3.06, B 3.20", "guest_moves_Å": 1.0, "film's_largest_move_Å": 0.0, "lesser_sites_passed": 2}, {"top_eV": 1.92, "top_is": "the highest point of a pull or a band, as no saddle converged", "neighbours_at_the_top_Å": "N 2.56, N 2.79, N 2.87, B 2.88, B 2.89, B 3.11, N 3.15, N 3.21", "next_site_eV": 0.6, "neighbours_there_Å": "N 2.79, N 2.98, N 2.99, N 3.01, N 3.04, B 3.21", "guest_moves_Å": 0.0, "film's_largest_move_Å": 0.6}, {"top_eV": 5.4, "top_is": "the highest point of a pull or a band, as no saddle converged", "neighbours_at_the_top_Å": "N 2.33, B 2.38, N 2.47, B 2.48, B 2.57, N 2.67, B 2.72", "next_site_eV": 0.44, "neighbours_there_Å": "N 2.75, N 2.85, N 3.13, N 3.14", "guest_moves_Å": 14.5, "film's_largest_move_Å": 0.6, "lesser_sites_passed": 1}], "film's_bonds_changed_at_the_end": {"broken": {"B–N": 1}, "made": {"B–N": 2}}, "lasting_change_in_the_film_eV": 0.38}}}, "doubts": ["Some of these results are doubtful; see the notes after them."], "notes_on_the_results": {"doubts": ["At the lowest site in cell 1, the guest binds to or undoes a flaw of the cell's own (B with 4 bonds), which may hold some of the charge, and may be rarer in a real film.", "The highest top in cell 3 is the highest point of a pull or a band, as no saddle converged, so it's rough.", "In cell 3 a clearly lower chain also goes 10 Å, but was followed only as far as a shallow site, so the barrier may be too high."]}, "run_times": ["further relaxations at one charge, in r²SCAN at the searches' cutoff, in our DFT code, 3 runs (133 atoms): 581 to 1,228 s each on 8 vCPUs (AMD EPYC).", "a stretch of the search for hops, in r²SCAN at the searches' cutoff, in our DFT code, 9 runs (133 atoms): 869 to 7,683 s each on 8 vCPUs (AMD EPYC, Intel Xeon).", "searches for saddles and their ends with a learned potential, and not DFT, 4 runs (133 atoms): 82 to 321 s each on one shared H100.", "saddles from proposed paths, in r²SCAN at the searches' cutoff, in our DFT code, 2 runs (133 atoms): 2,235 to 5,004 s each on 8 vCPUs (AMD EPYC).", "a stretch of the search for hops, in r²SCAN at the searches' cutoff, in our DFT code, 8 runs (133 atoms): 233 to 7,893 s each on 16 vCPUs (AMD EPYC, Intel Xeon).", "bands that could complete a lower chain, in r²SCAN at the searches' cutoff, in our DFT code, 2 runs (133 atoms): 16 to 37 s each on one H100.", "single points in r²SCAN, with the search for lower states, in our DFT code, 10 runs (132 to 133 atoms): 60 to 622 s each on 8 vCPUs (AMD EPYC, Intel Xeon).", "single points in r²SCAN, then r²SCAN+rVV10, then PBEsol, with the search for lower states, in our DFT code, 6 runs (133 atoms): 53 to 194 s each on 8 vCPUs (AMD EPYC, Intel Xeon).", "single points in HSE06, then DD-PBE0, with the search for lower states, in our DFT code, 2 runs (133 atoms): 149 to 426 s each on 16 vCPUs (Intel Xeon, Intel Xeon 6975P-C).", "relaxations of the film with the guest taken out, in r²SCAN at the searches' cutoff, in our DFT code, 3 runs (132 atoms): 270 to 557 s each on 4 vCPUs (AMD EPYC, Intel Xeon).", "single point with r²SCAN, then the RPA, in our DFT code, 2 runs (133 atoms): 33 to 35 s each on one H100.", "single points in HSE06, then DD-PBE0, with the search for lower states, in our DFT code, 2 runs (133 atoms): 15 to 17 s each on one H200.", "single points in HSE06, then DD-PBE0, with the search for lower states, in our DFT code, 2 runs (133 atoms): 13 s each on one H100."]}